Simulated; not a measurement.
{"formula": "CsCrPuCl6", "space_group": "C2", "property": "electric field gradients and quadrupole couplings", "method": {"name": "r²SCAN+U (U = 1 eV on Cr and 1 eV on Pu)", "program": "dft", "known_error": "In our tests on 74 crystals, none a known magnet or with a U, 83 quadrupole couplings lay typically 10% from the measured ones, but small ones can be far off, and in four salts with nearly degenerate d orbitals Fe's Mössbauer splittings were mostly 1.6 to 3 times too large."}, "notes": ["The gradients are for atoms at rest. Vzz is the tensor's principal value of largest size. A coupling is the size of eQVzz/h, for the isotope's tabulated quadrupole moment Q (Stone, IAEA, INDC(NDS)-0833, 2021). A site's number counts its element's sites in the structure's order.", "Spin–orbit coupling is left out, which can move the gradients at and beside Pu. In our tests it moved some heavy elements' by next to nothing, and Bi's in Bi₂Se₃ by over half.", "The gradients are those of the magnetic state, whose order, uneven filling of the orbitals or slight distortion can give a site a gradient or an asymmetry that the structure's symmetry forbids. Where it makes a site's atoms differ, the largest is given. An NQR line leaves out the hyperfine field of that order, which would split it.", "The remaining notes are on the crystal's structure and ground state.", "In our tests on five chlorides and bromides, the gap in r²SCAN with a U was up to 1.5 eV too narrow.", "r²SCAN+U can choose the wrong magnetic order, or give one to a crystal that really has none.", "With a U, an order of the d orbitals can distort a crystal far more than it really does."], "caution": "Some of these results are doubtful; see the notes after them.", "structure": {"cell": {"a": 7.068, "b": 11.573, "c": 7.786, "beta": 93.31}, "sites": [["Cs", "2a", 0, 0, 0], ["Cr", "2b", 0, 0.6829, 0.5], ["Pu", "2b", 0, 0.3405, 0.5], ["Cl", "4c", 0.1337, 0.5334, 0.6839], ["Cl", "4c", 0.1712, 0.8281, 0.6725], ["Cl", "4c", 0.1929, 0.2008, 0.7216]], "relaxed_in": "r²SCAN+U (U = 1 eV on Cr and 1 eV on Pu)", "starting_structure": "a calculated one from the Alexandria database"}, "values": {"sites": {"Cs": {"Vzz_1e21_V_per_m2": -4.64, "asymmetry": 0.18, "isotope": "133Cs", "quadrupole_coupling_size_MHz": 0.385, "highest_NQR_line_MHz": 0.082}, "Cr": {"Vzz_1e21_V_per_m2": -6.35, "asymmetry": 0.01, "isotope": "53Cr", "quadrupole_coupling_size_MHz": 23.0, "highest_NQR_line_MHz": 11.5}, "Pu": {"Vzz_1e21_V_per_m2": null}, "Cl1": {"Vzz_1e21_V_per_m2": 6.19, "asymmetry": 0.82, "Vzz_axis": "towards a neighbouring Cr", "isotope": "35Cl", "quadrupole_coupling_size_MHz": 12.2, "highest_NQR_line_MHz": 6.76}, "Cl2": {"Vzz_1e21_V_per_m2": -7.02, "asymmetry": 0.78, "Vzz_axis": "at 89° to its shortest bond (to Cr)", "isotope": "35Cl", "quadrupole_coupling_size_MHz": 13.9, "highest_NQR_line_MHz": 7.6}, "Cl3": {"Vzz_1e21_V_per_m2": -2.33, "asymmetry": 0.33, "Vzz_axis": "at 87° to its shortest bond (to Pu)", "isotope": "35Cl", "quadrupole_coupling_size_MHz": 4.6, "highest_NQR_line_MHz": 2.34}}}, "ground_state": {"method": "r²SCAN+U", "program": "dft", "energy_above_hull_meV_per_atom": 37, "magnetic_order": "antiferromagnetic"}, "notes_on_the_results": {"notes": ["In 10²¹ V/m², Vzz comes out as −8.1 (asymmetry 0.96) at Pu. That isn't given as a value, since the f shell may be partly filled, and this calculation can't be relied on for which of its orbitals are filled.", "By Löwdin's projections, Cl1's p orbital along the axis of Vzz holds 1.76 electrons, and the two across it 1.85 each on average; Cl2's p orbital along the axis of Vzz holds 1.89 electrons, and the two across it 1.78 each on average; Cl3's p orbital along the axis of Vzz holds 1.85 electrons, and the two across it 1.81 each on average. These counts move charge from anions to cations, so they compare only between sites with like neighbours, and to about 0.03 electron. In our tests an imbalance of under 0.2 electron followed the gradient poorly.", "Where the asymmetry is near 1, Vzz's sign and axis say little.", "The remaining notes are on the crystal's structure and ground state.", "The crystal's relaxation began in space group P312 with 9 atoms in the primitive cell, and didn't keep that symmetry.", "The ground state's moments on plutonium are the spins alone, without the orbital moments that spin–orbit coupling brings. The real moments on plutonium, and their order, may be quite different, or they may vanish.", "The electrons with a U may settle in several states, and this is the lowest that a search found in this cell."]}, "run_times": {"this_property": ["r²SCAN+U single point with electric field gradients (18 atoms, 72 k-points, spin-polarised): 2.0 min on 16 vCPUs (Intel Xeon).", "r²SCAN+U single point (18 atoms, 72 k-points, spin-polarised): 2.8 min on 16 vCPUs (Intel Xeon).", "Together these used 78 vCPU-minutes."]}}